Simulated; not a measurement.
{"formula": "V3SnC", "space_group": "Cmcm", "property": "orbital make-up of the electronic states", "method": {"name": "r²SCAN, with Löwdin's projections of the states", "program": "our DFT code", "known_error": "In our tests on 61 crystals, our DFT code and VASP agreed within 0.05 eV on a centre and 1 point on a share nine times in ten, but another choice of orbitals often changes a share by 10 to 60% of itself, and typically moves a centre by 0.1 eV, or by 0.3 for an early metal's d and 0.7 for a metal's p."}, "notes": ["Our DFT code projects the states on free atoms' orbitals, made orthogonal by Löwdin's method, and our own script averages over energy, so counts and shares are approximate.", "A shell's centre is the mean energy of the middle 80% of its filled states, over all its element's atoms, and its marks are the means around their 10% and 90% points. Its count includes its share of the bonds, so a formally empty shell has one too.", "Energies are from the Fermi level, and states are counted down to −17 eV. A shell may have gaps between its marks, so its centre is a mean and needn't be a level. Weight in a distant band can pull a mark far out, and the centre too.", "Densities of states are of both spins, and are converged to about 5%, except beside narrow peaks and in dips. Those at the Fermi level are averaged over about 0.1 eV, so beside a steep edge they take in its tail.", "The rest of the states lies in shells that aren't named, such as most elements' outer s, or in no orbital, as between the atoms. Most metals' empty p shells aren't projected on, so their neighbours' counts and shares take in part of that weight.", "These states are calculated without spin–orbit coupling, which would split Sn 5p.", "The remaining notes are on the crystal's structure and ground state.", "r²SCAN puts grey tin, the reference for Sn, about 0.1 eV per atom too far below white tin, the metal (against the real difference in Mehl et al., arXiv:2010.07168). So a metal's formation energy can be about 0.1 eV too high for each Sn atom, as our fit to measured intermetallics also finds, with a wide scatter. That changes its energy above the hull only where elemental Sn is a competing phase."], "caution": "The crystal's structure or ground state is in some doubt; see the notes after the results.", "structure": {"cell": {"a": 3.073, "b": 11.118, "c": 8.035}, "sites": [["V", "4c", 0, 0.0227, 0.25], ["V", "8f", 0, 0.3862, 0.0472], ["Sn", "4c", 0, 0.7393, 0.25], ["C", "4a", 0, 0, 0]], "relaxed_in": "r²SCAN", "starting_structure": "a calculated one from the Alexandria database"}, "values": {"filled_shells": {"V 3d": {"electrons_per_atom": 3.9, "centre_eV": -2.09, "lower_mark_eV": -5.4, "upper_mark_eV": -0.4}, "Sn 5s": {"electrons_per_atom": 1.4, "centre_eV": -8.31, "lower_mark_eV": -9.9, "upper_mark_eV": -4.4}, "Sn 5p": {"electrons_per_atom": 3.1, "centre_eV": -3.39, "lower_mark_eV": -6.6, "upper_mark_eV": -1.6}, "C 2p": {"electrons_per_atom": 3.4, "centre_eV": -4.43, "lower_mark_eV": -5.7, "upper_mark_eV": -3.0}}, "states_at_the_fermi_level_per_eV_per_atom": 0.39, "mean_states_per_eV_per_atom_in_ranges_from_the_fermi_level": {"−1.5 to 0 eV": 0.73, "−0.3 to 0 eV": 0.66, "0 to 0.3 eV": 0.4, "0 to 1.5 eV": 0.92}, "shares_at_the_fermi_level_percent": {"V 3d": 89, "Sn 5p": 4, "C 2p": 2, "the rest": 4}, "states_at_the_fermi_level_per_eV_per_atom_of_its_element": {"V 3d": 0.58, "Sn 5s": 0.008, "Sn 5p": 0.079, "C 2p": 0.035}}, "ground_state": {"method": "r²SCAN", "program": "our DFT code", "energy_above_hull_meV_per_atom": 59, "magnetic_order": "antiferromagnetic"}, "notes_on_the_results": {"notes": ["Within 1.5 eV of the Fermi level the density of states, per eV and atom and averaged over about 0.1 eV, is highest (1.27) at +1.15 eV. Within 1.5 eV of the Fermi level it is lowest (0.31) at +0.10 eV.", "The remaining notes are on the crystal's structure and ground state.", "DFT often gives a metal weak moments that the real one lacks, so this one's may not be real."]}, "run_times": {"this_property": ["Our DFT code, r²SCAN single point with density of states (10 atoms, 720 k-points, 3,872-point k-mesh for the density of states, spin-polarised): 4.2 min on 16 vCPUs (AMD EPYC)."]}}